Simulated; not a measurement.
{"formula": "FrCuGaF6", "space_group": "Imma", "property": "electric field gradients and quadrupole couplings", "method": {"name": "r²SCAN", "program": "dft", "known_error": "In our tests on 74 crystals, none a known magnet or with a U, 83 quadrupole couplings lay typically 10% from the measured ones, but small ones can be far off, and in four salts with nearly degenerate d orbitals Fe's Mössbauer splittings were mostly 1.6 to 3 times too large."}, "notes": ["The gradients are for atoms at rest. Vzz is the tensor's principal value of largest size. A coupling is the size of eQVzz/h, for the isotope's tabulated quadrupole moment Q (Stone, IAEA, INDC(NDS)-0833, 2021). A site's number counts its element's sites in the structure's order.", "We haven't compared a gradient at Fr with measurement, so the known error doesn't cover it.", "The gradients are those of the magnetic state, whose order, uneven filling of the orbitals or slight distortion can give a site a gradient or an asymmetry that the structure's symmetry forbids. Where it makes a site's atoms differ, the largest is given. An NQR line leaves out the hyperfine field of that order, which would split it.", "The values leave out spin–orbit coupling.", "The remaining notes are on the crystal's structure and ground state.", "Nearly all the compounds of Fr from which the hull is built are copies of like elements' compounds, so a missing competing phase is likelier than usual.", "r²SCAN can choose the wrong magnetic order, or give one to a crystal that really has none."], "caution": "The crystal's structure or ground state is in some doubt; see the notes after the results.", "values": {"sites": {"Fr": {"Vzz_1e21_V_per_m2": 8.75, "asymmetry": 0.18}, "Cu": {"Vzz_1e21_V_per_m2": 28.0, "asymmetry": 0.0, "Vzz_axis": "towards a neighbouring F", "isotope": "63Cu", "quadrupole_coupling_size_MHz": 149, "highest_NQR_line_MHz": 74.5}, "Ga": {"Vzz_1e21_V_per_m2": 5.56, "asymmetry": 0.04, "isotope": "69Ga", "quadrupole_coupling_size_MHz": 23.0, "highest_NQR_line_MHz": 11.5}, "F1": {"Vzz_1e21_V_per_m2": 13.9, "asymmetry": 0.33}, "F2": {"Vzz_1e21_V_per_m2": 11.7, "asymmetry": 0.23}, "F3": {"Vzz_1e21_V_per_m2": 10.5, "asymmetry": 0.29}}}, "structure": {"cell": {"a": 7.093, "b": 7.413, "c": 10.506}, "sites": [["Fr", "4e", 0, 0.25, 0.6231], ["Cu", "4c", 0.25, 0.25, 0.25], ["Ga", "4a", 0, 0, 0], ["F", "4e", 0, 0.25, 0.3125], ["F", "4e", 0, 0.25, 0.9439], ["F", "16j", 0.1885, 0.047, 0.12]], "relaxed_in": "r²SCAN", "starting_structure": "a guess, made by putting other elements into another crystal's structure, with its cell estimated from like compounds, by learned potentials and a fit to DFT's volumes"}, "ground_state": {"method": "r²SCAN", "program": "dft", "energy_above_hull_meV_per_atom": 0, "magnetic_order": "antiferromagnetic"}, "notes_on_the_results": {"notes": ["Among the atoms of Cu, Vzz lies along 2 different directions.", "By Löwdin's projections, Cu's d orbitals hold 9.17 electrons, and dxy + dx²−y² − (dxz + dyz)/2 − dz² is +0.78, with z along the axis of Vzz. These counts move charge from anions to cations, so they compare only between sites with like neighbours, and to about 0.03 electron. A positive imbalance makes Vzz more positive, but uneven p orbitals, which aren't counted, often outweigh it.", "The remaining notes are on the crystal's structure and ground state.", "Without a U, the gap in r²SCAN of a compound with moments on an open d shell can be several times too narrow."]}, "run_times": {"this_property": ["r²SCAN single point with electric field gradients (18 atoms, 144 k-points, spin-polarised): 33 s on 16 vCPUs (Intel Xeon).", "r²SCAN single point (18 atoms, 144 k-points, spin-polarised): 20 s on 16 vCPUs (AMD EPYC).", "Together these used 14 vCPU-minutes."]}}